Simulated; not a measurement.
{"formula": "Cu3Zn4Ga", "space_group": "Pmma", "property": "electric field gradients and quadrupole couplings", "method": {"name": "r²SCAN", "program": "dft", "known_error": "In our tests on 74 crystals, 83 quadrupole couplings of various elements lay typically 10% from the measured ones, and within 25% four times in five, though small ones can be far off."}, "notes": ["The gradients are for atoms at rest. Vzz is the tensor's principal value of largest size. A coupling is the size of eQVzz/h, for the isotope's tabulated quadrupole moment Q (Stone, IAEA, INDC(NDS)-0833, 2021). A site's number counts its element's sites in the structure's order."], "caution": "Some of these results are doubtful; see the notes after them.", "structure": {"cell": {"a": 8.487, "b": 5.363, "c": 4.579}, "sites": [["Cu", "2a", 0, 0, 0], ["Cu", "2e", 0.25, 0, 0.339], ["Cu", "2f", 0.25, 0.5, 0.3315], ["Zn", "4h", 0, 0.2426, 0.5], ["Zn", "4k", 0.25, 0.2413, 0.8378], ["Ga", "2b", 0, 0.5, 0]], "relaxed_in": "r²SCAN", "starting_structure": "a calculated one from the Alexandria database"}, "values": {"sites": {"Cu1": {"Vzz_1e21_V_per_m2": -1.96, "asymmetry": 0.84, "Vzz_axis": "towards a neighbouring Cu", "isotope": "63Cu", "quadrupole_coupling_size_MHz": 10.4, "highest_NQR_line_MHz": 5.81}, "Cu2": {"Vzz_1e21_V_per_m2": -0.87, "asymmetry": 0.27, "Vzz_axis": "along b (towards a neighbouring Cu)", "isotope": "63Cu", "quadrupole_coupling_size_MHz": 4.64, "highest_NQR_line_MHz": 2.35}, "Cu3": {"Vzz_1e21_V_per_m2": -2.34, "asymmetry": 0.66, "Vzz_axis": "along b (towards a neighbouring Cu)", "isotope": "63Cu", "quadrupole_coupling_size_MHz": 12.5, "highest_NQR_line_MHz": 6.67}, "Zn1": {"Vzz_1e21_V_per_m2": -1.51, "asymmetry": 0.2, "isotope": "67Zn", "quadrupole_coupling_size_MHz": 4.44, "highest_NQR_line_MHz": 1.32}, "Zn2": {"Vzz_1e21_V_per_m2": -1.18, "asymmetry": 0.2, "isotope": "67Zn", "quadrupole_coupling_size_MHz": 3.49, "highest_NQR_line_MHz": 1.04}, "Ga": {"Vzz_1e21_V_per_m2": -1.76, "asymmetry": 0.47, "isotope": "69Ga", "quadrupole_coupling_size_MHz": 7.29, "highest_NQR_line_MHz": 3.78}}}, "ground_state": {"method": "r²SCAN", "program": "dft", "energy_above_hull_meV_per_atom": 64, "magnetic_order": "none"}, "notes_on_the_results": {"notes": ["At Cu1, a coarser mesh of k-points changes the gradient by 6%.", "By Löwdin's projections, Cu1's d orbitals hold 9.79 electrons, and dxy + dx²−y² − (dxz + dyz)/2 − dz² is −0.02, with z along the axis of Vzz; Cu2's d orbitals hold 9.82 electrons, and dxy + dx²−y² − (dxz + dyz)/2 − dz² is −0.01, with z along the axis of Vzz; Cu3's d orbitals hold 9.79 electrons, and dxy + dx²−y² − (dxz + dyz)/2 − dz² is −0.03, with z along the axis of Vzz. These counts move charge from anions to cations, so they compare only between sites with like neighbours, and to about 0.03 electron. A positive imbalance makes Vzz more positive, but uneven p orbitals, which aren't counted, often outweigh it.", "At Zn1, Zn2 and Ga, a coarser mesh of k-points may change the gradient by up to a quarter, or by 0.04 × 10²¹ V/m² where it is small.", "Where the asymmetry is near 1, Vzz's sign and axis say little."]}, "run_times": {"this_property": ["r²SCAN single point with electric field gradients, 2 runs (16 atoms): 21 s (432 k-points) and 56 s (900 k-points) on 16 vCPUs (Intel Xeon).", "r²SCAN single point (16 atoms, 432 k-points): 29 s on 16 vCPUs (Intel Xeon).", "Together these used 28 vCPU-minutes."]}}